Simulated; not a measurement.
{"formula": "Hf3ZrO8", "space_group": "I-42m", "property": "vacancy", "of": {"defect": "O vacancy", "site": ["O", "8i", 0.2487, 0.2487, 0.0985], "charge": 0}, "method": {"name": "r²SCAN supercell, relaxed in a fixed cell", "program": "dft", "known_error": "In 25 pure metals the vacancy's energy was 0.3 eV from the measured one on average and up to 1.1 eV off, and O's in twelve oxides 0.8 eV and up to 1.9; no alloy or metallic compound was checked, and of magnetic compounds only two oxides, whose O vacancies were 0.3 and 0.9 eV too high."}, "notes": ["It is in a supercell of 96 atoms that repeats every 10.1 Å.", "In the compound the chemical potential of O is at most its element's, and wherever it is lower, the vacancy costs less by as much.", "Only the neutral defect was calculated, though in a crystal with a gap a charged one may cost less.", "An element's sites are numbered in the order in which the structure lists them.", "The values leave out spin–orbit coupling.", "The remaining notes are on the crystal's structure and ground state.", "The gap in r²SCAN is typically 20 to 30% too narrow, by our tests."], "caution": "Some of these results are doubtful; see the notes after them.", "structure": {"cell": {"a": 5.067, "c": 10.419}, "sites": [["Hf", "2a", 0, 0, 0], ["Hf", "4d", 0, 0.5, 0.25], ["Zr", "2b", 0, 0, 0.5], ["O", "8i", 0.2487, 0.2487, 0.0985], ["O", "8i", 0.2498, 0.2498, 0.3478]], "relaxed_in": "r²SCAN", "starting_structure": "an ordered model of a disordered alloy, made by putting other elements into a structure from the Materials Project or the Crystallography Open Database and relaxing it with the learned potential PET-OMat"}, "values": {"formation_energy_with_its_atom_put_in_its_element_eV": 6.35, "the_same_with_no_atom_moved_eV": 6.58, "element_as": "O₂ molecules", "change_of_net_moment_muB": 0.0}, "ground_state": {"method": "r²SCAN", "program": "dft", "energy_above_hull_meV_per_atom": 43, "magnetic_order": "none"}, "notes_on_the_results": {"notes": ["Another defect let the crystal relax to a form that is 22 meV per atom lower, so the crystal is unstable at 0 K, and these numbers are for the undistorted form.", "Of the sites that DFT relaxed, the cheapest is O1.", "Relaxing moves the nearest atoms: 3 Hf by between 0.12 Å inwards and 0.05 Å outwards; 1 Zr by 0.11 Å inwards.", "The crystal's gap in r²SCAN is 5.04 eV, and the vacancy leaves 2.0 electrons in it, about 3.0 eV above the valence band. Its empty levels lie down to about 0.2 eV under the conduction band.", "A learned potential (PET-OMat) gave DFT its first guesses, and found no other low minimum by pushing the atoms around this vacancy. Also relaxed: O2, 0.10 eV higher (its largest move is O's 0.14 Å and its highest filled level lies about 2.9 eV above the valence band)."]}, "run_times": {"this_property": ["The learned potential PET-OMat, relaxations of a supercell with a vacancy (95 atoms, 2 defect positions): 2.9 min on 16 vCPUs (AMD EPYC).", "r²SCAN relaxation in a fixed cell, 3 runs (9 k-points): from 60 s (96 atoms, 5 steps) to 2.1 min (95 atoms, 9 steps) on 16 vCPUs (AMD EPYC), summing to 5.2 min.", "r²SCAN single point, 8 runs (95 atoms): from 40 s (9 k-points) to 92 s (9 k-points, spin-polarised) on 16 vCPUs, summing to 9.3 min.", "r²SCAN single point, 2 runs (12 atoms): 10 s (72 k-points) and 12 s (128 k-points) on 4 vCPUs (AMD EPYC).", "Together these used 4.7 vCPU-hours.", "Its runs, timed or not, include those on the perfect crystal, but not any shared ones behind its element's energy."]}}